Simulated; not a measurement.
{"formula": "Mg3P2", "space_group": "Ia-3", "property": "electric field gradients and quadrupole couplings", "method": {"name": "r²SCAN", "program": "dft", "known_error": "In our tests on 74 crystals, 83 quadrupole couplings of various elements lay typically 10% from the measured ones, and within 25% four times in five, though small ones can be far off."}, "notes": ["The gradients are for atoms at rest. Vzz is the tensor's principal value of largest size. A coupling is the size of eQVzz/h, for the isotope's tabulated quadrupole moment Q (Stone, IAEA, INDC(NDS)-0833, 2021). A site's number counts its element's sites in the structure's order.", "The remaining notes are on the crystal's structure and ground state.", "The gap in r²SCAN is typically 20 to 30% too narrow, by our tests."], "caution": "Some of these results are doubtful; see the notes after them.", "values": {"sites": {"Mg": {"Vzz_1e21_V_per_m2": -1.07, "asymmetry": 0.65, "Vzz_axis": "at 13° to its shortest bond (to P)", "isotope": "25Mg", "quadrupole_coupling_size_MHz": 5.16, "highest_NQR_line_MHz": 1.45}, "P1": {"Vzz_1e21_V_per_m2": -0.029, "asymmetry": 0.0}, "P2": {"Vzz_1e21_V_per_m2": 0.156, "asymmetry": 0.9}}}, "structure": {"cell": {"a": 12.011}, "sites": [["Mg", "48e", 0.1038, 0.1362, 0.6299], ["P", "8a", 0, 0, 0], ["P", "24d", 0.2737, 0, 0.25]], "relaxed_in": "r²SCAN", "starting_structure": "a measured one from the Crystallography Open Database"}, "ground_state": {"method": "r²SCAN", "program": "dft", "energy_above_hull_meV_per_atom": 0, "magnetic_order": "none"}, "notes_on_the_results": {"notes": ["Where the asymmetry is near 1, Vzz's sign and axis say little."]}, "run_times": {"this_property": ["r²SCAN single point with electric field gradients (40 atoms, 4×4×4 k-mesh): 9 s on 16 vCPUs (AMD EPYC)."]}}